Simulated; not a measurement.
{"formula": "Sc2Hf2Zr", "space_group": "Cmcm", "property": "a calculation that gave no result", "of": {"calculation": "a calculation of field gradients", "settings": {"element": "Sc", "spin_orbit": false}}, "method": {"name": "a calculation of field gradients, for the crystal as relaxed in r²SCAN", "program": "dft"}, "caution": "The crystal's structure or ground state is in some doubt; see the notes after the results.", "structure": {"cell": {"a": 4.484, "b": 23.298, "c": 4.505}, "sites": [["Sc", "4c", 0, 0.0539, 0.25], ["Sc", "4c", 0, 0.446, 0.25], ["Hf", "4c", 0, 0.25, 0.25], ["Hf", "4c", 0, 0.6551, 0.25], ["Zr", "4c", 0, 0.8457, 0.25]], "relaxed_in": "r²SCAN", "starting_structure": "a calculated one from the Alexandria database"}, "ground_state": {"method": "r²SCAN", "program": "dft", "energy_above_hull_meV_per_atom": 85, "magnetic_order": "antiferromagnetic", "kind_of_order_is_decided_in_this_method": false}, "notes_on_the_results": {"notes": ["The electrons settled in another state when they were calculated again.", "The remaining notes are on the crystal's structure and ground state.", "The magnetic order is undecided, since the lowest states are too close to rank with confidence. Only some starts reach its moments, and DFT often gives such a metal moments that the real one lacks, so this one's may not be real."]}, "run_times": {"this_calculation": ["r²SCAN single point with electric field gradients, 3 runs (20 atoms, spin-polarised): from 2.6 min (192 k-points) to 11 min (392 k-points) on 16 vCPUs, summing to 17 min."]}}